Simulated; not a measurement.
{"formula": "LaIr3B2", "space_group": "P6/mmm", "property": "surface energy and work function", "of": {"face": "(1 0 -1 1)", "termination": "half a plane of Ir, with B at 0.43 Å beneath it as cut"}, "method": {"name": "r²SCAN on a slab", "program": "dft", "known_error": "In our r²SCAN tests, work functions were 0.2 eV too low on average and up to 0.7 (37 faces of 16 crystals), and five elements' mean surface energies within 21% of measurement; compounds' are untested."}, "notes": ["The surface stress is rough: in our test on one face of a metal, it went from 0.8 to 1.9 N/m with the mesh and the thickness.", "The cut leaves half of one plane on each side, and a face that ends in a whole plane can have very different values.", "The slab is bare and stoichiometric. A learned potential (PET-OMat) chose its cut and starting positions, from which r²SCAN relaxed it. A reconstruction may have been missed, and no other thickness was tried.", "The values leave out spin–orbit coupling."], "values": {"surface_energy_J_per_m2": 1.5, "work_function_eV": 3.49, "tensile_surface_stress_averaged_over_directions_N_per_m": 0.7, "outer_atoms_move_out_from_slab_middle_A": {"Ir": -0.47}}, "structure": {"cell": {"a": 5.567, "c": 3.104}, "sites": [["La", "1a", 0, 0, 0], ["Ir", "3g", 0.5, 0, 0.5], ["B", "2c", "1/3", "2/3", 0]], "relaxed_in": "r²SCAN", "starting_structure": "a measured one from the Crystallography Open Database", "slab": {"atoms": 60, "thickness_A": 13.0, "surface_cell": {"a": 6.37, "b": 10.13, "gamma": 81.4}}}, "ground_state": {"method": "r²SCAN", "program": "dft", "energy_above_hull_meV_per_atom": 41, "magnetic_order": "none"}, "notes_on_the_results": {"notes": ["The cut breaks 18.8 Ir–B (2.23 Å), 18.8 La–Ir (3.19 Å), 15.7 Ir–Ir (2.78 to 3.10 Å), 6.3 La–B (3.21 Å) and 3.1 La–La (3.10 Å) bonds per nm², for the two new faces together.", "Another cut of this face gives 1.54 J/m², as the mean of its two sides."]}, "run_times": {"this_property": ["The learned potential PET-OMat, first guess at the structure, which DFT may not use (6 atoms): 8 s on 4 vCPUs (Intel Xeon).", "The learned potential PET-OMat, screening and relaxations of candidate slabs, 3 runs (at most 112 atoms): from 31 s (1 face) to 3.3 min (11 faces) on 16 vCPUs, summing to 4.9 min.", "r²SCAN relaxation in a fixed cell, 6 runs (cell with vacuum): from 24 s (18 atoms, 84 k-points, 5 steps) to 2.1 min (60 atoms, 24 k-points, 6 steps) on 16 vCPUs (AMD EPYC), summing to 8.0 min.", "r²SCAN single point, 8 runs: from 16 s (12 atoms, 1,260 k-points) to 2.1 min (60 atoms, 60 k-points, cell with vacuum) on 16 vCPUs (AMD EPYC), summing to 8.5 min.", "r²SCAN single point, 3 runs: from 37 s (6 atoms, 2,500 k-points) to 71 s (12 atoms, 1,260 k-points) on 4 vCPUs (AMD EPYC), summing to 2.5 min.", "Together these used 5.9 vCPU-hours.", "These runs were for 6 cuts of its faces together."]}}